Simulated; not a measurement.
{"formula": "YCl3", "space_group": "C2/m", "property": "the formation energy and the cohesive energy", "method": {"name": "the RPA on formation and cohesion, starting from the crystal as relaxed in r²SCAN+rVV10", "program": "VASP 6.6.1", "as_run": ["VASP calculated the energy by the RPA, with exact exchange, on r²SCAN's orbitals, for the structure that r²SCAN+rVV10 relaxed, and moved no atom."], "by_quantity": ["formation energy, cohesive energy: RPA"], "in_general": "Exact exchange plus correlation in the random-phase approximation (RPA), on r²SCAN's orbitals, for the relaxed crystal, its elements and most free atoms, without vibrations. It takes metals and magnets. In our tests it missed 41 measured formation enthalpies by 0.05 eV per atom on average, and r²SCAN by 0.07. Twelve light insulators' cohesive energies were 0.1 to 0.4 eV per atom below the measurements in Goldzak et al. (2022). VASP gives the exchange and correlation energies. In a second check, our DFT code repeats them for the crystal and most elements, but no free atom. Our own scripts combine and extrapolate runs with several cutoffs, k-meshes, boxes and frozen cores.", "caveats": ["The error is judged from the changes with the k-mesh and from tests against a second program. The cohesive energy's error also has an allowance for the free atoms, which is largest, and partly a guess, for an open d shell. Both errors leave out the RPA's own error.", "The RPA's orbitals, r²SCAN's and not PBEsol's, were chosen here partly because they matched measured energies and volumes slightly better, in tests that may have included this crystal."]}, "notes": ["VASP calculated the energy by the RPA, with exact exchange, on r²SCAN's orbitals, for the structure that r²SCAN+rVV10 relaxed, and moved no atom.", "The error is judged from the changes with the k-mesh and from tests against a second program. The cohesive energy's error also has an allowance for the free atoms, which is largest, and partly a guess, for an open d shell. Both errors leave out the RPA's own error. Between two forms of one formula the elements cancel, which usually leaves an error of 0.01 to 0.025 eV per atom. The calculations went as far as 20 k-points for YCl₃, with reduced cutoffs on the finest mesh."], "values": {"formation_energy_by_the_RPA_in_eV_per_atom": -2.59, "cohesive_energy_by_the_RPA_in_eV_per_atom": 4.53}, "structure": {"cell": {"a": 6.855, "b": 11.826, "c": 6.332, "beta": 110.98}, "sites": [["Y", "4g", 0, 0.1663, 0], ["Cl", "4i", 0.22, 0, 0.2527], ["Cl", "8j", 0.2408, 0.178, 0.755]], "relaxed_in": "r²SCAN+rVV10", "starting_structure": "a measured one from the Crystallography Open Database"}, "notes_on_the_results": {"notes": ["Formation energy by the RPA: −2.59 ± 0.03 eV per atom, from hcp Y (space group P6_3/mmc) and Cl₂ molecules, whose energies were found beforehand. Solid Y is as r²SCAN+rVV10 relaxed it.", "r²SCAN+rVV10 itself gives a formation energy of −2.677 eV per atom.", "Cohesive energy by the RPA: 4.53 ± 0.08 eV per atom, from free atoms, without zero-point motion. For comparison, it gives 4.3 ± 0.3 for hcp Y and 1.16 for Cl₂ molecules, in eV per atom.", "r²SCAN+rVV10 itself gives a cohesive energy of 4.75 eV per atom. On the same structure as the RPA, exact exchange alone gives 3.6 eV per atom."], "on_the_method": {"uncertainty_of_the_calculation": {"formation energy": "0.03 eV per atom", "cohesive energy": "0.08 eV per atom"}}}, "run_times": {"this_calculation": ["Choice of k-meshes: 2 s on 4 vCPUs (AMD EPYC).", "VASP, r²SCAN ground state, 4 runs (8 atoms): from 28 s (20 k-points) to 88 s (6×6×6 k-mesh) on 16 vCPUs (Intel Xeon), summing to 3.5 min.", "VASP, RPA@r²SCAN total energy with its ground state (8 atoms, 4 k-points, 460 eV cutoff, all bands, 307 eV response cutoff): 20 min on 32 vCPUs (AMD EPYC).", "VASP, RPA@r²SCAN total energy at reduced cutoffs with its ground state (8 atoms, 4 k-points, 380 eV cutoff, bands to 220 eV, 150 eV response cutoff): 3.9 min on 16 vCPUs (AMD EPYC).", "VASP, RPA@r²SCAN total energy at reduced cutoffs with its ground state, 2 runs (8 atoms, 380 eV cutoff, bands to 220 eV, 150 eV response cutoff): 11 min (12 k-points) and 16 min (20 k-points) on 32 vCPUs.", "Together these used 27 vCPU-hours."]}}